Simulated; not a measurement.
{"material": "amorphous Al₄₆Pb₂₃Ge₁₆Zr₁₅ oxide", "nominal_atomic_percent": {"Al": 18.11, "Ge": 6.3, "O": 60.63, "Pb": 9.06, "Zr": 5.91}, "how_its_cells_were_made": "The learned potential PET-MAD-S 1.6 cooled 6 melts of about 100 atoms (starting temperature 3300 to 3700 K) at 72 to 82 K/ps, with its pressure corrected to DFT's, to 45% of their starting temperature, and then to 300 K in a few ps. VASP, in r²SCAN+rVV10 without spin, then relaxed each glass's atoms and volume at 0 K. Springs kept the hot anions from pairing. So fast a quench leaves more disorder than a real glass has, and the composition may really crystallise or unmix.", "cell": "Number 1 of 6. One cell's values scatter about the glass's.", "atoms_in_the_cell": {"Al": 18, "Ge": 6, "O": 60, "Pb": 9, "Zr": 6}, "structure": {"method": "A learned potential's quench, last relaxed in r²SCAN+rVV10 by our DFT code.", "cubic_cell_side_angstrom": 11.128, "positions_angstrom": {"Al": [[0.92, 9.9, 7.28], [10.41, 6.77, 4.2], [1.42, 0.91, 9.67], [10.93, 10.09, 4.44], [0.11, 9.6, 10.33], [3.79, 7.44, 1.56], [3.63, 10.25, 8.24], [5.71, 6.74, 8.45], [8.16, 10.15, 9.3], [6.17, 9.31, 6.59], [3.5, 5.42, 10.0], [0.97, 8.59, 2.38], [2.98, 3.14, 5.16], [7.51, 0.82, 7.52], [1.09, 4.55, 5.87], [8.0, 10.14, 1.14], [1.17, 6.41, 11.06], [9.81, 7.45, 9.34]], "Ge": [[9.43, 8.45, 6.51], [4.43, 4.47, 2.52], [4.97, 0.92, 6.07], [2.88, 2.25, 1.19], [9.79, 7.54, 1.35], [5.61, 8.87, 10.64]], "O": [[4.53, 9.73, 9.63], [9.22, 6.87, 10.96], [0.54, 6.97, 1.58], [10.43, 2.25, 1.17], [2.86, 4.62, 6.17], [8.41, 8.61, 1.88], [4.45, 1.49, 1.48], [4.23, 3.78, 4.11], [0.46, 3.95, 7.37], [0.74, 10.75, 5.78], [4.68, 4.2, 10.34], [0.2, 4.88, 0.15], [0.44, 5.75, 4.87], [2.48, 2.16, 10.64], [1.23, 3.05, 4.91], [0.01, 2.12, 9.49], [4.45, 6.21, 2.66], [2.96, 3.97, 1.66], [3.0, 6.58, 0.22], [1.0, 11.0, 0.0], [4.04, 6.31, 8.59], [4.73, 10.41, 6.77], [9.82, 11.12, 3.4], [11.02, 8.45, 7.18], [6.76, 5.69, 5.55], [7.23, 10.17, 7.76], [2.72, 8.52, 2.39], [6.89, 5.41, 8.39], [9.57, 9.23, 9.69], [1.05, 10.32, 3.06], [9.15, 7.03, 5.44], [1.77, 5.37, 9.53], [7.02, 10.97, 2.3], [6.24, 7.42, 9.97], [5.95, 1.66, 7.36], [7.07, 9.93, 10.72], [5.83, 0.8, 4.58], [2.47, 9.13, 7.6], [9.28, 0.04, 0.51], [8.93, 3.9, 6.35], [6.83, 9.38, 4.97], [8.49, 7.8, 7.85], [9.36, 9.81, 5.44], [5.11, 8.53, 1.12], [8.25, 1.1, 5.99], [1.77, 1.45, 2.26], [5.63, 7.77, 7.05], [10.86, 9.16, 1.09], [3.43, 1.6, 5.79], [0.5, 10.63, 8.81], [9.42, 6.4, 2.76], [11.09, 8.35, 3.89], [7.35, 2.2, 0.24], [10.02, 5.89, 8.47], [6.0, 3.9, 2.07], [0.52, 7.78, 9.97], [8.44, 0.78, 9.01], [9.08, 3.77, 9.88], [2.9, 0.65, 8.64], [7.89, 2.05, 3.4]], "Pb": [[4.72, 2.02, 9.77], [4.52, 6.19, 5.44], [3.23, 10.78, 3.22], [10.76, 1.97, 6.42], [7.22, 4.98, 10.71], [1.91, 6.88, 7.7], [0.07, 4.14, 2.22], [7.05, 3.25, 5.18], [7.18, 7.41, 3.6]], "Zr": [[8.33, 5.62, 7.0], [11.04, 0.38, 1.71], [7.89, 0.02, 4.28], [9.26, 1.92, 10.61], [6.51, 1.89, 1.97], [11.04, 4.24, 9.31]]}}, "density": {"method": "The volume that VASP's r²SCAN+rVV10 gave after the learned potential's quench.", "known_error": "It was 4% from the measured density (root mean square) in 45 oxide glasses and dense films.", "g_per_cm3": 5.17}, "thermal_conductivity": {"method": "Calculated by the harmonic theory of Allen and Feldman, in r²SCAN+rVV10 without spin, by our plane-wave PAW DFT code. That relaxed the cell's atoms again at its volume, to 0.003 eV/Å, and found its force constants by perturbation theory, at 500 eV and Γ. They were interpolated to 4×4×4 wavevectors, with the long-ranged forces of the Born charges. A mode's diffusivity sums its couplings to the others by the heat flux, and we gave that sum's delta function a Gaussian's standard deviation of 1.2 meV, which is four spacings of the lower half of the modes. The modes have Bose–Einstein statistics, and the structure is frozen at every temperature. Anharmonicity, the long free paths of sound waves, any electrons' heat and a film's interfaces are left out.", "known_error": "It usually reads low, and it failed its check on films. For about 55 bulk oxide glasses at room temperature, it gave a median 0.8 of the measured value, and 0.65 to 1.1 for eight in ten. About a quarter of those were measured as diffusivities, which we multiplied by our own heat capacities. For 19 oxide and nitride films the median was 0.8 too, but that range was 0.5 to 1.6, and it predicted the changes between one laboratory's films no better than assuming none. In–Zn and In–Ga–Zn oxides read 0.45 to 0.75, and no oxide of Hf or Zr could be checked. Other temperatures are nearly unchecked, and the cold values can be much lower still, as Si₃N₄'s was at 100 K.", "at_300_k_w_per_m_k": 0.705, "along_x_y_and_z_at_300_k_w_per_m_k": [0.727, 0.662, 0.727], "by_temperature_w_per_m_k": {"100 K": 0.336, "150 K": 0.479, "200 K": 0.581, "250 K": 0.654, "300 K": 0.705, "400 K": 0.771, "500 K": 0.808, "600 K": 0.83}}, "dielectric_response": {"method": "Perturbation theory in r²SCAN+rVV10 by our DFT code, on a shifted 2×2×2 mesh, with the ions' part from the harmonic modes at Γ. One soft mode can dominate that part in a cell.", "known_error": "These weren't themselves checked against measurements. In 356 oxide cells both constants were a median 2% above those of a method in VASP, whose static constant erred by about 25% against measured oxides. That one was 1.6 to 1.8 times too high for five of nine films with much La or Zr, and only 0.4 to 0.6 of the four highest measured constants, those of Nb₂O₅, SrTa₂O₆, LaLuO₃ and a bismuth borate.", "electronic_dielectric_constant": 3.62, "static_dielectric_constant": 16.2, "mean_born_charges_e": {"Al": 2.81, "Ge": 3.31, "O": -2.11, "Pb": 3.0, "Zr": 4.86}}, "run_times": ["r²SCAN+rVV10 relaxation, perturbation theory with a field and Allen–Feldman sums in our DFT code (99 atoms): 476 s on 16 vCPUs (AMD EPYC)."]}